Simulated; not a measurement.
{"formula": "Mn(CO3)(O2)", "space_group": "P1", "property": "a calculation that gave no result", "of": {"calculation": "a switching path"}, "method": {"name": "a switching path, for the crystal as relaxed in r²SCAN+U+rVV10 (U = 1.7 eV on Mn)", "program": "The DFT code for the ground state"}, "notes": ["The remaining notes are on the crystal's structure and ground state.", "In our tests on oxides, the gap in r²SCAN with a U missed measured ones by 0.5 eV on average, and was about as often too wide as too narrow.", "r²SCAN+U+rVV10 can choose the wrong magnetic order, or give one to a crystal that really has none."], "caution": "The crystal's structure or ground state is in some doubt; see the notes after the results.", "structure": {"cell": {"a": 3.316, "b": 4.639, "c": 5.701, "alpha": 80.35, "beta": 98.63, "gamma": 92.58}, "sites": [["Mn", "1a", 0, 0, 0], ["C", "1a", 0.5706, 0.5598, 0.9187], ["O", "1a", 0.1245, 0.0534, 0.3667], ["O", "1a", 0.0059, 0.2591, 0.4449], ["O", "1a", 0.4728, 0.684, 0.0899], ["O", "1a", 0.4967, 0.2811, 0.9223], ["O", "1a", 0.7648, 0.7059, 0.7629]], "relaxed_in": "r²SCAN+U+rVV10 (U = 1.7 eV on Mn)", "starting_structure": "a calculated one from the Alexandria database"}, "ground_state": {"method": "r²SCAN+U+rVV10", "program": "dft", "energy_above_hull_meV_per_atom": 196, "magnetic_order": "antiferromagnetic"}, "notes_on_the_results": {"notes": ["The polarisation would be the change from a reference, a non-polar structure halfway to the reversed crystal, and each one that DFT was given couldn't be relaxed, or changed too far as it relaxed. The search found only far references, which take a large shear, or a shift of over 1.2 Å for some atom or 0.56 Å as a root mean square. A real crystal may well not switch by so long a route.", "The remaining notes are on the crystal's structure and ground state.", "The crystal's relaxation moved far from the starting structure.", "The crystal holds O₂ or O₃ units that are hardly reduced. They gain from oxygen's fitted energy without having reacted, so it looks more stable than it is."]}, "run_times": {"this_calculation": ["r²SCAN+U+rVV10 relaxation, unconverged (14 atoms, 63 k-points, spin-polarised, 30 steps): 77 s on 16 vCPUs (AMD EPYC).", "r²SCAN+U+rVV10 relaxation, 3 runs (14 atoms, spin-polarised): from 9 s (48 k-points, 2 steps) to 26 s (48 k-points, 9 steps) on 16 vCPUs (AMD EPYC), summing to 59 s.", "Together these used 36 vCPU-minutes."]}}